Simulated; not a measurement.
{"material": "amorphous SiO₂/largely crystalline HfO₂ with an oxide layer of 75% Be and 25% Y", "family": "dipole layers between amorphous silica and largely crystalline hafnia", "design": {"dopant": "Be", "codopant": "Y", "share": 25}, "added_cations_1e14_per_cm2": {"Be": 5.44, "Y": 1.81}, "method": "Learned potentials made this structure. NEP89 quenched the two films, and PET-MAD relaxed them, and then, with every mass set to 25 u, melted the middle of the stack at 5000 K, held it at 3200 K for 4.5 ps, cooled it to 1400 K in 9 ps and then to 100 K, and relaxed it. r²SCAN at 500 eV (PAW, Γ point, dipole correction) then relaxed it for up to 12 steps, towards 0.12 eV/Å. Atoms tagged 0 stayed where the potentials put them, and those tagged 2 moved as one body. The undoped stacks' and crystalline oxides' values were calculated beforehand in the DFT code, with the same PAW files. A threshold shift is the vacuum step of a blank, which is the same stack with a layer of HfO₂, less this stack's.", "check_against_measurements": "This method missed its check: for six elements, differences between mean shifts were 0.32 V off, where 0.25 was allowed and predicting no change gives 0.44. That supports a large change's direction, and not its size. The other quantities are unchecked. No measured shift was compared for Be. Measured with Y alone, in other stacks: −0.14 V for 0.1 nm of its oxide, and −0.22 V for 0.7 nm (Zheng et al., IEEE Transactions on Electron Devices, 2022).", "limits": "There is no silicon channel, gate metal or fixed charge, and the layer was put at the interface by hand. The potentials have no explicit long-range electrostatics. PET-MAD's energies favour large dipoles more than r²SCAN's do, so it probably exaggerates differences between layers. The slab's free faces can set its gap. The melt's height is fixed by an assumed volume for each oxide, which the added thickness mostly repeats.", "note": "This is one small glass. Its step scatters from glass to glass by 0.6 to 1.2 V, depending on the layer, so only the mean of many is a prediction. A state's shares are as the DFT code divides it among the atoms, and another division would give other shares.", "zero_of_the_shifts": "The blank only adds HfO₂ to HfO₂, which should shift nothing, yet its vacuum step lies 0.26 ± 0.05 V from that of the stack with no layer, for an unknown cause. So the zero of these shifts is unsure by about that much, and those from the blank were mostly more negative than the measured ones. This layer's mean shift is negative from the blank and positive from the stack with no layer, so the calculation doesn't show which way it moves a threshold.", "threshold_shift_of_all_cells_V": {"mean": -0.084, "standard_error": 0.073, "cells": 128, "mean_from_the_stack_with_no_layer": 0.18}, "r2SCAN": {"vacuum_step_hafnia_less_silica_eV": -1.931, "slab_gap_eV": 3.926, "highest_filled_state_shares": {"O": 0.95, "Si": 0.04, "Hf": 0.0, "Y": 0.01, "Be": 0.0}, "lowest_empty_state_shares": {"O": 0.4, "Si": 0.0, "Hf": 0.59, "Y": 0.0, "Be": 0.01}, "threshold_shift_V": 0.469, "largest_force_left_eV_per_angstrom": 0.08, "dopants": {"Be": {"effective_coordination_number": 3.16, "oxygen_bond_angstrom": 1.605, "share_of_its_oxygens_on_Si": 0.29, "share_of_its_oxygens_on_Hf": 0.71}, "Y": {"effective_coordination_number": 5.0, "oxygen_bond_angstrom": 2.26, "share_of_its_oxygens_on_Si": 0.7, "share_of_its_oxygens_on_Hf": 0.3}}, "Si_O_Si_bridges": 41, "oxygens_on_one_Si": 14, "O_O_bonds": 0}, "structure_from_the_learned_potentials": {"cell_angstrom": [10.5, 10.5, 28.0], "elements": "O Si O O O O O O O O O O O Si Si Si O O Si Si O O O O Si Si O Si Si O Si O Si O O O O Si O Si Si O O O Si O O O O O Si O O O O O O O Si O Si O Si O O Si Si Si Si O O O Hf O O Hf Hf O O O O O O O O O O O O Hf O O O Hf O Hf O O O O O O Hf O Hf O O Hf Hf Hf O O Hf O O O Hf Hf O O O O Hf O Hf Hf O Hf O Hf O Hf O O Hf Hf O O O Hf O O O Hf O O Y Be O Be O Be O Be O Y O O O Be Be", "tags": "01100111000100001100110111110001100100111000001010010110000111100011001111121122222111212221111211212221112211212222112211212122112221122211121211111111111111111", "positions_angstrom": [[9.02, 7.674, 6.07], [8.558, 9.003, 12.167], [3.938, 8.147, 10.152], [6.569, 7.898, 8.68], [5.704, 0.952, 7.722], [1.479, 7.379, 13.703], [10.444, 0.134, 14.854], [2.642, 1.552, 9.918], [7.184, 9.766, 6.132], [5.627, 4.313, 5.504], [6.888, 3.154, 7.389], [10.41, 5.486, 12.249], [9.786, 10.264, 6.03], [10.114, 6.482, 6.408], [3.222, 9.884, 6.35], [6.782, 3.162, 5.761], [9.283, 7.742, 12.923], [1.92, 8.288, 16.291], [4.653, 4.762, 6.77], [9.652, 3.538, 6.045], [5.621, 5.875, 10.324], [1.562, 7.33, 11.058], [3.261, 10.345, 7.902], [5.753, 2.261, 9.814], [6.035, 6.197, 11.845], [2.358, 7.909, 9.774], [1.783, 9.499, 9.826], [8.985, 6.158, 12.832], [9.175, 4.836, 8.667], [6.327, 1.685, 5.27], [5.993, 0.391, 6.198], [7.13, 0.011, 9.721], [4.49, 8.793, 11.566], [0.166, 2.249, 5.903], [3.303, 5.57, 6.345], [1.276, 3.362, 11.234], [5.41, 5.811, 7.736], [2.508, 6.942, 6.762], [3.376, 9.029, 12.643], [3.782, 4.23, 12.888], [7.621, 9.018, 9.316], [2.224, 7.022, 8.355], [3.272, 8.268, 6.27], [9.987, 6.098, 8.0], [8.67, 9.215, 6.561], [1.891, 0.118, 5.729], [8.154, 8.389, 10.706], [4.352, 3.371, 7.606], [6.837, 1.387, 12.131], [10.084, 5.055, 5.598], [0.534, 0.724, 6.432], [9.783, 4.371, 10.03], [1.067, 7.062, 6.051], [1.791, 1.019, 12.398], [4.013, 3.711, 14.415], [8.748, 9.251, 8.182], [8.274, 3.358, 5.189], [9.363, 3.619, 7.628], [5.638, 2.512, 8.195], [3.703, 2.938, 11.913], [6.222, 0.94, 10.7], [7.622, 5.929, 11.995], [10.324, 3.977, 11.473], [4.597, 10.316, 5.63], [0.81, 0.624, 8.062], [6.348, 6.304, 8.936], [2.334, 2.153, 11.43], [2.019, 7.057, 15.165], [2.168, 0.381, 8.952], [7.698, 5.417, 8.931], [7.444, 9.665, 13.115], [9.32, 3.084, 12.283], [7.271, 7.5, 17.236], [5.191, 6.704, 18.105], [8.036, 1.011, 15.303], [1.988, 0.761, 22.379], [3.764, 2.411, 17.48], [10.466, 8.847, 18.995], [3.737, 7.16, 22.81], [3.737, 9.967, 22.751], [7.236, 9.969, 22.759], [7.239, 1.91, 22.809], [3.738, 4.718, 22.756], [2.636, 5.292, 12.675], [7.177, 3.48, 19.19], [1.917, 3.192, 17.24], [8.977, 4.764, 20.803], [3.619, 6.681, 15.444], [8.986, 7.486, 20.995], [8.986, 0.764, 22.381], [5.486, 10.012, 20.797], [4.955, 4.162, 16.964], [8.219, 9.457, 16.732], [5.72, 4.878, 18.726], [7.491, 8.57, 19.11], [1.988, 6.012, 22.383], [6.591, 6.317, 15.723], [5.242, 5.183, 12.902], [8.976, 10.013, 20.797], [2.864, 1.145, 15.89], [7.235, 4.72, 22.764], [5.486, 4.764, 20.802], [5.488, 0.763, 22.382], [0.062, 5.816, 18.732], [0.436, 7.444, 17.663], [3.505, 8.947, 19.11], [3.737, 1.908, 22.809], [0.238, 3.349, 21.283], [0.87, 1.499, 15.985], [1.788, 4.65, 18.708], [1.985, 4.76, 20.8], [0.195, 3.408, 19.247], [3.739, 8.598, 21.28], [1.988, 2.233, 20.991], [5.488, 7.485, 20.997], [1.985, 10.009, 20.796], [3.832, 7.919, 17.426], [10.054, 4.663, 15.411], [0.235, 9.968, 22.748], [0.238, 7.16, 22.809], [6.766, 0.536, 18.421], [2.432, 6.483, 18.127], [0.238, 8.597, 21.279], [5.202, 1.661, 16.361], [7.237, 3.354, 21.286], [8.692, 10.127, 18.652], [7.239, 7.162, 22.811], [3.738, 3.349, 21.283], [3.944, 0.934, 18.935], [8.96, 4.459, 18.704], [0.239, 1.909, 22.808], [8.986, 6.014, 22.386], [5.49, 2.236, 20.997], [7.502, 5.877, 18.488], [6.478, 0.153, 16.186], [5.488, 6.013, 22.387], [8.988, 2.237, 20.995], [0.236, 4.718, 22.754], [5.351, 0.286, 14.375], [5.033, 5.277, 15.283], [3.757, 3.767, 19.145], [1.987, 7.483, 20.993], [9.07, 3.914, 16.844], [7.237, 8.602, 21.283], [9.981, 0.739, 17.324], [1.083, 5.899, 15.85], [1.306, 9.387, 12.473], [9.198, 0.088, 15.933], [5.531, 8.878, 16.715], [4.286, 1.131, 15.124], [0.207, 2.906, 14.801], [5.496, 0.406, 19.323], [9.711, 10.124, 11.988], [6.218, 0.168, 13.064], [8.756, 5.443, 14.236], [8.992, 1.283, 13.3], [5.624, 7.735, 12.126], [5.169, 10.296, 11.323], [9.24, 7.081, 16.773], [1.603, 6.38, 12.353], [2.944, 10.33, 19.455]]}, "structure_after_r2SCAN": {"cell_angstrom": [10.5, 10.5, 28.0], "elements": "O Si O O O O O O O O O O O Si Si Si O O Si Si O O O O Si Si O Si Si O Si O Si O O O O Si O Si Si O O O Si O O O O O Si O O O O O O O Si O Si O Si O O Si Si Si Si O O O Hf O O Hf Hf O O O O O O O O O O O O Hf O O O Hf O Hf O O O O O O Hf O Hf O O Hf Hf Hf O O Hf O O O Hf Hf O O O O Hf O Hf Hf O Hf O Hf O Hf O O Hf Hf O O O Hf O O O Hf O O Y Be O Be O Be O Be O Y O O O Be Be", "tags": "01100111000100001100110111110001100100111000001010010110000111100011001111121122222111212221111211212221112211212222112211212122112221122211121211111111111111111", "positions_angstrom": [[9.02, 7.674, 6.07], [8.635, 8.986, 12.09], [3.959, 8.164, 10.14], [6.569, 7.898, 8.68], [5.704, 0.952, 7.722], [1.573, 7.34, 13.648], [10.643, 0.012, 14.664], [2.652, 1.554, 9.911], [7.184, 9.766, 6.132], [5.627, 4.313, 5.504], [6.888, 3.154, 7.389], [10.48, 5.498, 12.241], [9.786, 10.264, 6.03], [10.114, 6.482, 6.408], [3.222, 9.884, 6.35], [6.782, 3.162, 5.761], [9.415, 7.764, 12.857], [2.097, 8.241, 16.172], [4.653, 4.762, 6.77], [9.652, 3.538, 6.045], [5.646, 5.87, 10.333], [1.59, 7.323, 11.032], [3.261, 10.345, 7.902], [5.766, 2.258, 9.813], [6.077, 6.202, 11.841], [2.373, 7.926, 9.761], [1.793, 9.5, 9.807], [9.062, 6.186, 12.836], [9.175, 4.836, 8.667], [6.327, 1.685, 5.27], [5.993, 0.391, 6.198], [7.147, 0.006, 9.674], [4.499, 8.795, 11.561], [0.166, 2.249, 5.903], [3.303, 5.57, 6.345], [1.276, 3.356, 11.219], [5.41, 5.811, 7.736], [2.508, 6.942, 6.762], [3.375, 9.085, 12.613], [3.81, 4.197, 12.853], [7.621, 9.008, 9.297], [2.224, 7.022, 8.355], [3.272, 8.268, 6.27], [9.987, 6.098, 8.0], [8.67, 9.215, 6.561], [1.891, 0.118, 5.729], [8.157, 8.35, 10.672], [4.352, 3.371, 7.606], [6.961, 1.355, 12.067], [10.084, 5.055, 5.598], [0.534, 0.724, 6.432], [9.796, 4.392, 10.028], [1.067, 7.062, 6.051], [1.74, 1.03, 12.377], [4.007, 3.719, 14.388], [8.748, 9.251, 8.182], [8.274, 3.358, 5.189], [9.363, 3.619, 7.628], [5.638, 2.512, 8.195], [3.716, 2.891, 11.902], [6.271, 0.935, 10.668], [7.665, 5.977, 12.046], [10.345, 4.009, 11.461], [4.597, 10.316, 5.63], [0.81, 0.624, 8.062], [6.348, 6.304, 8.936], [2.329, 2.145, 11.415], [2.202, 7.004, 15.065], [2.168, 0.381, 8.952], [7.698, 5.417, 8.931], [7.54, 9.603, 13.074], [9.305, 3.188, 12.305], [7.48, 7.491, 17.049], [5.404, 6.683, 17.991], [8.258, 0.999, 15.157], [2.206, 0.75, 22.179], [3.964, 2.393, 17.283], [10.691, 8.841, 18.842], [3.955, 7.148, 22.611], [3.955, 9.955, 22.552], [7.454, 9.957, 22.56], [7.456, 1.899, 22.61], [3.955, 4.706, 22.557], [2.706, 5.284, 12.591], [7.414, 3.453, 18.996], [2.103, 3.129, 17.031], [9.195, 4.752, 20.603], [3.81, 6.664, 15.3], [9.204, 7.474, 20.796], [9.204, 0.752, 22.182], [5.704, 10.0, 20.598], [5.189, 4.126, 16.789], [8.408, 9.431, 16.54], [5.945, 4.845, 18.529], [7.712, 8.538, 18.922], [2.205, 6.0, 22.184], [6.712, 6.372, 15.538], [5.314, 5.116, 12.859], [9.194, 10.001, 20.598], [3.048, 1.031, 15.751], [7.453, 4.708, 22.565], [5.704, 4.752, 20.603], [5.706, 0.751, 22.183], [0.277, 5.786, 18.593], [0.638, 7.418, 17.534], [3.711, 8.93, 18.923], [3.955, 1.896, 22.61], [0.456, 3.337, 21.084], [1.076, 1.418, 15.794], [1.992, 4.613, 18.5], [2.203, 4.748, 20.601], [0.413, 3.367, 19.057], [3.957, 8.586, 21.081], [2.206, 2.222, 20.792], [5.705, 7.473, 20.798], [2.202, 9.997, 20.596], [4.055, 7.876, 17.269], [10.352, 4.552, 15.145], [0.453, 9.956, 22.549], [0.456, 7.148, 22.61], [6.976, 0.508, 18.242], [2.661, 6.434, 17.975], [0.456, 8.585, 21.08], [5.392, 1.625, 16.181], [7.455, 3.342, 21.087], [8.904, 10.102, 18.459], [7.457, 7.15, 22.612], [3.956, 3.337, 21.083], [4.154, 0.91, 18.75], [9.19, 4.425, 18.49], [0.457, 1.897, 22.609], [9.204, 6.002, 22.187], [5.708, 2.224, 20.798], [7.724, 5.81, 18.214], [6.68, 0.121, 16.0], [5.706, 6.001, 22.188], [9.205, 2.225, 20.796], [0.454, 4.706, 22.555], [5.488, 0.21, 14.242], [5.215, 5.252, 15.11], [3.959, 3.731, 18.944], [2.205, 7.471, 20.794], [9.458, 3.851, 16.649], [7.455, 8.591, 21.084], [10.196, 0.67, 17.124], [1.313, 5.799, 15.74], [1.289, 9.389, 12.554], [9.401, 0.021, 15.756], [5.732, 8.861, 16.571], [4.448, 1.013, 15.016], [0.433, 2.773, 14.537], [5.69, 0.362, 19.118], [9.762, 10.115, 11.839], [6.334, 0.102, 12.943], [8.918, 5.488, 14.255], [9.152, 1.286, 13.169], [5.594, 7.709, 12.156], [5.262, 10.268, 11.346], [9.459, 7.122, 16.644], [1.679, 6.388, 12.295], [3.146, 10.313, 19.253]]}, "run_times": ["melt and quench of 2 cells with the learned potential PET-MAD, 64 runs (161 atoms): 2,073 to 7,025 s each on 4 vCPUs (AMD EPYC, Intel Xeon).", "r²SCAN relaxation, 128 runs (161 atoms): 112 to 794 s each on 16 vCPUs (AMD EPYC, Intel Xeon).", "HSE06 single point, 4 runs (161 atoms): 350 to 705 s each on 16 vCPUs (AMD EPYC, Intel Xeon)."]}